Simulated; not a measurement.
{"formula": "Mn2Pd6Sn", "space_group": "P-1", "property": "Bader charges", "method": {"name": "r²SCAN, with Bader's analysis of the density", "program": "our DFT code", "known_error": "In our tests on over 100 crystals, our DFT code's and VASP's mean charges of an element differed by 0.01 e in the median, and by about 0.3 e at most, in perchlorates, where our DFT code's match a calculation with all the electrons."}, "notes": ["A Bader charge is not an oxidation state: in a salt it's usually smaller, and in an alloy it also counts how the atoms share the space.", "Our own script averages the atoms' charges, and gives any maximum of the density on a bond between two like atoms of a non-metal or metalloid to those atoms.", "Electrons between the atoms, as in an electride, count as an atom's unless the density has a maximum there.", "The values leave out spin–orbit coupling.", "The remaining notes are on the crystal's structure and ground state.", "r²SCAN can give a metal moments that are too large, or that the real one lacks, and can choose the wrong order."], "values": {"mean_charges_e": {"Mn": 0.9, "Pd": -0.42, "Sn": 0.73}, "mean_basin_volumes_Å3": {"Mn": 11.2, "Pd": 16.8, "Sn": 15.7}}, "structure": {"cell": {"a": 4.686, "b": 4.918, "c": 6.439, "alpha": 73.06, "beta": 78.8, "gamma": 83.42}, "sites": [["Mn", "2i", 0.3381, 0.6613, 0.3407], ["Pd", "2i", 0.1117, 0.5465, 0.771], ["Pd", "2i", 0.2189, 0.1187, 0.5568], ["Pd", "2i", 0.447, 0.2152, 0.1118], ["Sn", "1a", 0, 0, 0]], "relaxed_in": "r²SCAN", "starting_structure": "a calculated one from the Alexandria database"}, "ground_state": {"method": "r²SCAN", "program": "our DFT code", "energy_above_hull_meV_per_atom": 50, "magnetic_order": "antiferromagnetic"}, "run_times": {"this_property": ["Our DFT code, r²SCAN single point with Bader charges (18 atoms, 384 k-points, spin-polarised): 2.2 min on 16 vCPUs (AMD EPYC)."]}}